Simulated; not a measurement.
{"formula": "Zr3IrC", "space_group": "Cmcm", "property": "electric field gradients and quadrupole couplings", "method": {"name": "r²SCAN", "program": "dft", "known_error": "These runs use's own PAW data, which differ from the ground state's."}, "notes": ["The gradients are for atoms at rest. Vzz is the tensor's principal value of largest size. A coupling is the size of eQVzz/h, for the isotope's tabulated quadrupole moment Q (Stone, IAEA, INDC(NDS)-0833, 2021). A site's number counts its element's sites in the structure's order.", "Spin–orbit coupling is left out, which can move the gradients at and beside Ir. In our tests it moved some heavy elements' by next to nothing, and Bi's in Bi₂Se₃ by over half."], "caution": "Some of these results are doubtful; see the notes after them.", "structure": {"cell": {"a": 3.351, "b": 11.662, "c": 8.922}, "sites": [["Zr", "4c", 0, 0.061, 0.25], ["Zr", "8f", 0, 0.3697, 0.0603], ["Ir", "4c", 0, 0.7464, 0.25], ["C", "4a", 0, 0, 0]], "relaxed_in": "r²SCAN", "starting_structure": "a calculated one, made by putting other elements into a structure from the Materials Project or the Crystallography Open Database and relaxing it with the learned potential PET-OMat"}, "values": {"sites": {"Zr1": {"Vzz_1e21_V_per_m2": -11.1, "asymmetry": 0.61, "isotope": "91Zr", "quadrupole_coupling_size_MHz": 47.1, "highest_NQR_line_MHz": 13.3}, "Zr2": {"Vzz_1e21_V_per_m2": 9.68, "asymmetry": 0.11, "isotope": "91Zr", "quadrupole_coupling_size_MHz": 41.2, "highest_NQR_line_MHz": 12.3}, "Ir": {"Vzz_1e21_V_per_m2": 28.6, "asymmetry": 0.54, "Vzz_axis": "along a", "isotope": "191Ir", "quadrupole_coupling_size_MHz": 564, "highest_NQR_line_MHz": 295}, "C": {"Vzz_1e21_V_per_m2": 0.24, "asymmetry": 1.0}}}, "ground_state": {"method": "r²SCAN", "program": "dft", "energy_above_hull_meV_per_atom": 39, "magnetic_order": "none"}, "notes_on_the_results": {"notes": ["By Löwdin's projections in the DFT code, Ir's d orbitals hold 7.98 electrons, and dxy + dx²−y² − (dxz + dyz)/2 − dz² is −0.01, with z along the axis of Vzz. These counts move charge from anions to cations, so they compare only between sites with like neighbours, and to about 0.03 electron. A positive imbalance makes Vzz more positive, but uneven p orbitals, which aren't counted, often outweigh it.", "The gradient at Ir is less sure than the known error says.", "At Zr1, Zr2 and C, a coarser mesh of k-points may change the gradient by up to a quarter, or by 0.04 × 10²¹ V/m² where it is small.", "Where the asymmetry is near 1, Vzz's sign and axis say little."]}, "run_times": {"this_property": ["r²SCAN single point with electric field gradients (10 atoms, 2,304 k-points): 3.5 min on 4 vCPUs (Intel Xeon).", "r²SCAN single point with electric field gradients on a coarser k-mesh as a check (10 atoms, 1,176 k-points): 51 s on 4 vCPUs (Intel Xeon).", "r²SCAN single point (10 atoms, 576 k-points): 39 s on 4 vCPUs (AMD EPYC).", "Together these used 20 vCPU-minutes."]}}